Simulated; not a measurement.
{"formula": "C4H2OS4", "space_group": "P2_1/c", "property": "relaxed structure and formation energy", "method": {"name": "r²SCAN+rVV10", "program": "dft", "known_error": "On molecular and organic crystals with hydrogen in our tests, none with a Hubbard U, it put 14 formation energies 0.1 eV per atom below their measured enthalpies, and made volumes 5% too small, on average. Its competing phases and elements may have used any of our builds. Put on one zero, their energies agreed within 0.13 meV per atom in nine of ten, but about one magnetic run in fifty ended in another state."}, "notes": ["A learned potential took the relaxation's first steps, and DFT finished it. No distortion of lower symmetry was looked for, except any that an order of spins or orbitals brings, so the crystal may be unstable against one.", "The hull is built from a list of measured and predicted phases of these elements, in the same method. Most of those were relaxed by a learned potential and then loosely by DFT, which in a few left the potential's cell as it was.", "The cohesive energy is relative to free atoms, and not to free molecules.", "An organic compound can lie far above the hull and still keep, since its bonds change only over high barriers.", "The groups are judged by their atoms' distances, and leave out bonds to metals.", "A label such as C1 counts that element's sites, in the structure's order.", "The formation energy is relative to graphite, H₂ molecules, O₂ molecules and orthorhombic S₈.", "Our list of phases has no other structure of this formula, so none was compared.", "In a crystal of molecules, the gap in r²SCAN+rVV10 was typically 35 to 45% narrower than by G₀W₀ in our tests."], "values": {"formation_energy_eV_per_atom": -0.007, "energy_above_hull_meV_per_atom": 284, "cohesive_energy_eV_per_atom": 4.61, "band_gap_eV": 2.53, "gap_is_direct": false, "least_direct_gap_eV": 2.57, "density_g_per_cm3": 2.03, "volume_Å3_per_atom": 14.46, "magnetic_order": "none", "covalent_groups_of_non_metals_per_formula_unit": {"C4H2OS4": 1}, "dimensions_of_bonding": 0, "is_polar": false, "nearest_neighbours_Å": {"C–H": 1.09, "C–O": 1.21, "C–C": 1.35, "C–S": 1.73}, "neighbours": {"C1": "1 O at 1.21 Å and 2 S at 1.78 and 1.79 Å", "C2 and C3": "1 C at 1.35 Å and 2 S at 1.73 to 1.75 Å", "C4": "2 H at 1.09 Å (111° apart) and 2 S at 1.82 Å (S–C–S 109°)", "H1 and H2": "1 C at 1.09 Å", "O": "1 C at 1.21 Å", "S1, S2, S3 and S4": "2 C at 1.73 to 1.82 Å (91 to 96° apart)"}, "lowest_mixture_of_other_formulas": [{"formula": "C", "share_of_atoms": 0.364}, {"formula": "S", "share_of_atoms": 0.364}, {"formula": "H2O", "space_group": "R-3", "share_of_atoms": 0.273, "formation_energy_eV_per_atom": -1.067, "structure_is_from": "the Materials Project"}], "energy_above_that_mixture_meV_per_atom": 284}, "measured": ["Measured at an unlisted temperature: a = 7.836 Å, b = 4.009 Å, c = 21.572 Å and β = 97.59° (Xue et al., Acta Crystallographica E, 2005; COD 2205032). The relaxed volume is 5.3% smaller. In the measured cell, the relaxed fractional coordinates put every atom but H within 0.09 Å of its measured place, and every H within 0.17 Å. A measured place of H is often rough, above all where it was found with X-rays, which hardly see H and put it too near the atom that it is bonded to.", "Measured: volume 15.27 Å³/atom (293 K, diffraction)."], "structure": {"cell": {"a": 7.743, "b": 3.892, "c": 21.301, "beta": 97.52}, "sites": [["C", "4e", 0.0194, 0.2326, 0.1003], ["C", "4e", 0.2233, 0.0472, 0.8428], ["C", "4e", 0.2873, 0.0435, 0.9051], ["C", "4e", 0.4493, 0.6306, 0.6526], ["H", "4e", 0.3439, 0.6991, 0.1617], ["H", "4e", 0.4111, 0.1379, 0.1557], ["O", "4e", 0.1497, 0.1224, 0.5886], ["S", "4e", 0.0157, 0.6118, 0.3215], ["S", "4e", 0.1578, 0.6231, 0.4578], ["S", "4e", 0.3593, 0.2136, 0.7904], ["S", "4e", 0.4963, 0.2125, 0.9264]], "relaxed_in": "r²SCAN+rVV10", "before_relaxation": {"source": "a measured one from the Crystallography Open Database", "space_group": "P2_1/c", "cell": {"a": 7.836, "b": 4.009, "c": 21.572, "beta": 97.59}, "sites": [["C", "4e", 0.0143, 0.2431, 0.1008], ["C", "4e", 0.2248, 0.0297, 0.8432], ["C", "4e", 0.2874, 0.0298, 0.9042], ["C", "4e", 0.4531, 0.6291, 0.6527], ["H", "4e", 0.3624, 0.719, 0.161], ["H", "4e", 0.4119, 0.0974, 0.1562], ["O", "4e", 0.1427, 0.1191, 0.5893], ["S", "4e", 0.0201, 0.6301, 0.3219], ["S", "4e", 0.1601, 0.6354, 0.4566], ["S", "4e", 0.3567, 0.1966, 0.7912], ["S", "4e", 0.4925, 0.2004, 0.9253]]}}, "notes_on_the_results": {"notes": ["Its volume ends 5% smaller than in the measured structure from which it began. The calculation leaves out thermal and zero-point expansion.", "The strongest bonds, judged by their lengths, form separate C₄H₂OS₄ groups, and the shortest contact between those is H–H at 2.25 Å. Between atoms other than H it is C–O at 3.17 Å.", "No moments survive from a start with parallel spins.", "The band gap is indirect, from a point near k = (0.5, 0.34, 0) to a point near k = (0.03, 0.46, 0.17). The least direct gap lies at a point near k = (0.47, 0.41, −0.03). Here k is in the reciprocal axes of the conventional cell."]}, "run_times": {"relaxation_and_ground_state": ["The learned potential PET-MAD, first guess at the structure, which DFT may not use (44 atoms): 21 s on 4 vCPUs (AMD EPYC).", "r²SCAN+rVV10 single point (44 atoms, 18 k-points, spin-polarised): 11 s on 16 vCPUs (AMD EPYC).", "r²SCAN+rVV10 relaxation, 2 runs (44 atoms): 15 s (18 k-points, 12 steps) and 27 s (70 k-points, 2 steps) on 16 vCPUs.", "r²SCAN+rVV10 single point with band energies, 3 runs (44 atoms, 18 k-points): from 14 s (bands at 44 k-points) to 16 s (bands at 62 k-points) on 16 vCPUs (AMD EPYC), summing to 44 s.", "Together these used 27 vCPU-minutes."]}}